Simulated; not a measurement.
{"formula": "YCu2O4", "space_group": "I4_1/a", "property": "vacancy", "of": {"defect": "O vacancy", "charge": 0}, "method": {"name": "r²SCAN supercell, relaxed in a fixed cell", "program": "dft", "known_error": "In 25 pure metals the vacancy's energy was 0.3 eV from the measured one on average and up to 1.1 eV off, and O's in twelve oxides 0.8 eV and up to 1.9; no alloy or metallic compound was checked, and of magnetic compounds only two oxides, whose O vacancies were 0.3 and 0.9 eV too high."}, "notes": ["It is in an antiferromagnetic supercell of 84 atoms that repeats every 10.1 Å.", "In the compound the chemical potential of O is at most its element's, and wherever it is lower, the vacancy costs less by as much.", "Only the neutral defect was calculated, though in a crystal with a gap a charged one may cost less.", "The remaining notes are on the crystal's structure and ground state.", "r²SCAN can choose the wrong magnetic order, or give one to a crystal that really has none."], "caution": "The crystal's structure or ground state is in some doubt; see the notes after the results.", "values": {"formation_energy_with_its_atom_put_in_its_element_eV": 2.57, "the_same_with_no_atom_moved_eV": 3.16, "element_as": "O₂ molecules", "change_of_net_moment_muB": 0.0}, "structure": {"origin_choice": 2, "cell": {"a": 5.637, "c": 9.561}, "sites": [["Y", "4a", 0, 0.25, 0.125], ["Cu", "8d", 0, 0, 0.5], ["O", "16f", 0.1465, 0.0405, 0.3232]], "relaxed_in": "r²SCAN", "starting_structure": "a calculated one from the Alexandria database"}, "ground_state": {"method": "r²SCAN", "program": "dft", "energy_above_hull_meV_per_atom": 0, "magnetic_order": "antiferromagnetic"}, "notes_on_the_results": {"notes": ["A magnetic order or a slight distortion makes its O atoms unlike, and this is the cheapest that was calculated.", "Relaxing moves the nearest atoms: 2 Cu by 0.04 Å inwards on average.", "The crystal's gap in r²SCAN is 0.40 eV, and the vacancy leaves no level deep in it, and no free electrons or holes. Its filled levels lie in the valence band or near it, so any electrons that it frees lie that low, which doesn't rule out a deep donor.", "A learned potential (PET-OMat) gave DFT its first guesses, and found no other low minimum by pushing the atoms around this vacancy. Also relaxed: another O, 0.02 eV higher (its largest move is O's 0.25 Å).", "The remaining notes are on the crystal's structure and ground state.", "In its magnetic order, a distortion strains the crystal by up to 1.8% and shifts atoms by up to 0.05 Å, which is averaged out in the structure that is given.", "Without a U, the gap in r²SCAN of a compound with moments on an open d shell can be several times too narrow."]}, "run_times": {"this_property": ["The learned potential PET-OMat, relaxations of a supercell with a vacancy (83 atoms, 2 defect positions): 50 s on 16 vCPUs (Intel Xeon).", "r²SCAN relaxation in a fixed cell, 3 runs (12 k-points, spin-polarised): from 84 s (83 atoms, 5 steps) to 3.3 min (83 atoms, 6 steps) on 16 vCPUs, summing to 7.1 min.", "r²SCAN single point, 5 runs (spin-polarised): from 16 s (14 atoms, 288 k-points) to 5.2 min (83 atoms, 48 k-points) on 16 vCPUs (Intel Xeon), summing to 14 min.", "r²SCAN single point (14 atoms, 72 k-points, spin-polarised): 43 s on 4 vCPUs (Intel Xeon).", "Together these used 5.8 vCPU-hours.", "Its runs, timed or not, include those on the perfect crystal, but not any shared ones behind its element's energy."]}}